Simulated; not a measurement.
{"formula": "Cu2Co(AsO4)2", "space_group": "P-1", "property": "effective masses", "method": {"name": "r²SCAN+U without spin–orbit coupling or phonons, as the bare bands' conductivity masses, averaged over each edge's carriers at 300 K", "program": "The DFT code and BoltzTraP2 26.3.1"}, "notes": ["A carrier's mass is the harmonic mean over directions.", "The distance to the next band is the least at one k-point, among the states within 0.1 eV of the edge.", "The moments are held in their order, which a real crystal may have lost at 300 K. Another order, even of nearly the same energy, can halve or double a heavy mass.", "Values are capped at 50 mₑ. A heavier mass is only rough, and the interpolation's noise can make it far too light.", "These masses can depend strongly on the U, and with the same U two codes differed by a quarter in one of our tests. Real carriers in such a crystal may hop as small polarons, which are left out.", "The remaining notes are on the crystal's structure and ground state.", "r²SCAN binds monovalent Cu in oxides too weakly against divalent Cu and the metal, by about 0.1 eV for each Cu atom in our test against measurement. So it makes Cu₂O unstable against CuO and Cu, though the real one is stable.", "r²SCAN+U can choose the wrong magnetic order, or give one to a crystal that really has none."], "caution": "Some of these results are doubtful; see the notes after them.", "structure": {"cell": {"a": 5.092, "b": 5.475, "c": 6.331, "alpha": 71.43, "beta": 85.58, "gamma": 67.75}, "sites": [["Cu", "2i", 0.2697, 0.2049, 0.3281], ["Co", "1a", 0, 0, 0], ["As", "2i", 0.3589, 0.3554, 0.7798], ["O", "2i", 0.1377, 0.6747, 0.6427], ["O", "2i", 0.2232, 0.2166, 0.0252], ["O", "2i", 0.3194, 0.6452, 0.1757], ["O", "2i", 0.3681, 0.1272, 0.64]], "relaxed_in": "r²SCAN+U (U = 2.3 eV on Co)", "starting_structure": "a calculated one from the Open Quantum Materials Database"}, "values": {"electron_mass_mₑ": 9.7, "electron_masses_by_direction_mₑ": {"at 6° from the normal to the bc plane": 4.5, "at 9° from [011]": 18, "at 18° from [01−1]": 35}, "electron_density_of_states_mass_mₑ": 8.4, "effective_density_of_conduction_states_at_300_K_per_cm3": 6.2e+20, "distance_to_the_next_conduction_band_of_its_spin_eV": 0.12, "hole_mass_mₑ": 3.9, "hole_masses_by_direction_mₑ": {"at 6° from a": 1.8, "at 19° from the normal to the ac plane": 4.9, "normal to the ab plane": "over 50"}, "hole_density_of_states_mass_mₑ": 4.5, "effective_density_of_valence_states_at_300_K_per_cm3": 2.4e+20, "distance_to_the_next_valence_band_of_its_spin_eV": 0.26}, "ground_state": {"method": "r²SCAN+U", "program": "dft", "energy_above_hull_meV_per_atom": 32, "magnetic_order": "antiferromagnetic"}, "notes_on_the_results": {"notes": ["Holes: 1.75 mₑ at 6° from a, 4.86 at 19° from the normal to the ac plane and 640 normal to the ab plane, with a harmonic mean of 3.85. Their density-of-states mass, with all bands and valleys, is 4.52 mₑ. At the edge's own wavevector, the next band of its spin lies 0.38 eV lower. Among the states within 0.1 eV of the edge, that vertical distance falls to about 0.26 eV.", "The gap of these bands, 1.31 eV, is well under HSE06's, 3.41, but HSE06 can overstate the gaps of such compounds, so either may be the nearer.", "The magnetic cell is twice as large as the crystal's primitive cell. That folds the bands, so the next band can be the same one, brought from another wavevector.", "The remaining notes are on the crystal's structure and ground state.", "The crystal has moments on Cu, which has no U, and in our tests on such compounds the gap in r²SCAN+U was typically a third of HSE06's."], "on_the_method": {"known_error": "We have no test on magnets or on bands as narrow as its electrons' and holes', whose masses depend strongly on the functional and the U, and whose real carriers often hop as small polarons."}}, "run_times": {"this_property": ["r²SCAN+U single point with band energies, 4 runs (26 atoms, 160 k-points, spin-polarised): from 51 s (bands at 85 k-points) to 2.5 min (bands at 320 k-points) on 16 vCPUs (AMD EPYC), summing to 6.9 min.", "BoltzTraP2, band interpolation and Boltzmann transport (26 atoms, 12 bands, 341 irreducible k-points): 5 s on 4 vCPUs (AMD EPYC).", "Together these used 1.8 vCPU-hours."]}}